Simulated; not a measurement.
{"formula": "K4Ce3ScS8", "space_group": "R-3m", "property": "magnetic ground state among collinear orders", "method": {"name": "r²SCAN+rVV10", "program": "dft", "known_error": "On compounds of Ce, Yb and the actinides in our tests, it told rightly whether a magnet has a net moment or is an antiferromagnet in 29 of 41, and gave moments to 30 of 43 that have no magnetic order. Its competing phases and elements may have used any of our builds. Put on one zero, their energies agreed within 0.13 meV per atom in nine of ten, but about one magnetic run in fifty ended in another state."}, "notes": ["The moments are spins alone, and a site's is that within a sphere whose radius is about 0.4 of its atom's shortest bond.", "r²SCAN leaves the 4f electron of trivalent Ce at the Fermi level, which can make an insulator a metal. A partly filled 4f shell has several states in r²SCAN, and a calculation can end in one that is up to 0.1 eV per atom above the lowest.", "Beside the open 4f shell of trivalent Ce, Eu or Yb, the gap in r²SCAN+rVV10 usually opens at the 4f levels, and was 4 to 8 times too narrow in our tests on five oxides.", "The moment on Ce is the spin alone, without the orbital moment, which opposes the spin and is usually larger."], "caution": "Some of these results are doubtful; see the notes after them.", "structure": {"cell": {"a": 8.238, "c": 21.785}, "sites": [["K", "3a", 0, 0, 0], ["K", "9e", 0.5, 0, 0], ["Ce", "9d", 0.5, 0, 0.5], ["Sc", "3b", 0, 0, 0.5], ["S", "6c", 0, 0, 0.2378], ["S", "18h", 0.1567, 0.8433, 0.5678]], "relaxed_in": "r²SCAN+rVV10", "starting_structure": "a calculated one from the Alexandria database"}, "values": {"magnetic_order": "ferrimagnetic", "kind_of_order_is_decided_in_this_method": false, "net_moment_μB_per_formula_unit": 1.0, "magnetisation_T": 0.027, "site_moments_μB": {"Ce": [0.99, -0.99]}, "list_of_orders": [{"order": "the ground state's order (spins opposed in 2/3 of the Ce–Ce pairs at 4.12 Å, 2/3 at 7.13 Å and 2/3 at 7.64 Å)", "energy_meV_per_magnetic_atom": -76}, {"order": "spins opposed in 2/3 of the Ce–Ce pairs at 4.12 Å, 1/3 at 7.13 Å and 1/3 at 7.64 Å", "energy_meV_per_magnetic_atom": -76}, {"order": "spins opposed in 2/3 of the Ce–Ce pairs at 4.12 Å, 2/3 at 7.13 Å and 1/3 at 7.64 Å", "energy_meV_per_magnetic_atom": -76}, {"order": "spins opposed in none of the Ce–Ce pairs at 4.12 Å, none at 7.13 Å and all at 7.64 Å", "energy_meV_per_magnetic_atom": -0.1}, {"order": "parallel spins", "energy_meV_per_magnetic_atom": 0}]}, "ground_state": {"method": "r²SCAN+rVV10", "program": "dft", "energy_above_hull_meV_per_atom": 25}, "notes_on_the_results": {"notes": ["By their coarse meshes of k-points, the list's energies can be several meV off.", "The magnetic order is undecided, since the lowest states are too close to rank with confidence. One of them has opposed spins and no net moment, and the values are for another. Spins are opposed in 2/3 of the Ce–Ce pairs at 4.12 Å.", "No state is clearly lower than this one, of those found from six collinear starts. The list's distances and energies, per Ce, are from rougher runs with fewer k-points, on the structure relaxed from parallel spins. With the full k-points, and relaxed only where that promised a gain, this state lies 76 meV per Ce below parallel spins. Relaxing this order promised next to no gain, so its structure is the one to which the parallel start relaxed. The list leaves out the state without moments, which lies at +512.", "In our runs on such 4f spins, the parallel order and the best opposed one mostly lie within a few meV, so a difference this large probably comes from another filling of the 4f orbitals. So the order is in doubt."]}}